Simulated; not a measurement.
{"formula": "Ti2VPt", "space_group": "Ama2", "property": "orbital make-up of the electronic states", "method": {"name": "r²SCAN, with Löwdin's projections of the states", "program": "our DFT code", "known_error": "In our tests on 61 crystals, our DFT code and VASP agreed within 0.05 eV on a centre and 1 point on a share nine times in ten, but another choice of orbitals often changes a share by 10 to 60% of itself, and typically moves a centre by 0.1 eV, or by 0.3 for an early metal's d and 0.7 for a metal's p."}, "notes": ["Our DFT code projects the states on free atoms' orbitals, made orthogonal by Löwdin's method, and our own script averages over energy, so counts and shares are approximate.", "A shell's centre is the mean energy of the middle 80% of its filled states, over all its element's atoms, and its marks are the means around their 10% and 90% points. Its count includes its share of the bonds, so a formally empty shell has one too.", "Energies are from the Fermi level, and states are counted down to −12 eV, or −17 for Ti 3d and V 3d. A shell may have gaps between its marks, so its centre is a mean and needn't be a level. Weight in a distant band can pull a mark far out, and the centre too.", "Densities of states are of both spins, and are converged to about 5%, except beside narrow peaks and in dips. Those at the Fermi level are averaged over about 0.1 eV, so beside a steep edge they take in its tail.", "The rest of the states lies in shells that aren't named, such as most elements' outer s, or in no orbital, as between the atoms. Most metals' empty p shells aren't projected on, so their neighbours' counts and shares take in part of that weight.", "These states are calculated without spin–orbit coupling, which would split Pt 5d.", "The remaining notes are on the crystal's structure and ground state.", "r²SCAN can give a metal moments that are too large, or that the real one lacks, and can choose the wrong order."], "values": {"filled_shells": {"Ti 3d": {"electrons_per_atom": 3.0, "centre_eV": -1.55, "lower_mark_eV": -4.6, "upper_mark_eV": -0.3}, "V 3d": {"electrons_per_atom": 3.9, "centre_eV": -1.44, "lower_mark_eV": -4.2, "upper_mark_eV": -0.4}, "Pt 5d": {"electrons_per_atom": 8.8, "centre_eV": -4.31, "lower_mark_eV": -4.9, "upper_mark_eV": -2.9}}, "states_at_the_fermi_level_per_eV_per_atom": 0.81, "mean_states_per_eV_per_atom_in_ranges_from_the_fermi_level": {"−1.5 to 0 eV": 1.38, "−0.3 to 0 eV": 0.93, "0 to 0.3 eV": 0.67, "0 to 1.5 eV": 1.03}, "shares_at_the_fermi_level_percent": {"Ti 3d": 50, "V 3d": 31, "Pt 5d": 7, "the rest": 11}, "states_at_the_fermi_level_per_eV_per_atom_of_its_element": {"Ti 3d": 0.81, "V 3d": 1.01, "Pt 5d": 0.24}}, "structure": {"cell": {"a": 4.947, "b": 7.007, "c": 7.002}, "sites": [["Ti", "4a", 0, 0, 0], ["Ti", "4b", 0.25, 0.1248, 0.3802], ["V", "4b", 0.25, 0.3774, 0.129], ["Pt", "4b", 0.25, 0.252, 0.752]], "relaxed_in": "r²SCAN", "starting_structure": "a calculated one from the Open Quantum Materials Database"}, "ground_state": {"method": "r²SCAN", "program": "our DFT code", "energy_above_hull_meV_per_atom": 0, "magnetic_order": "antiferromagnetic"}, "notes_on_the_results": {"notes": ["Within 1.5 eV of the Fermi level the density of states, per eV and atom and averaged over about 0.1 eV, is highest (1.81) at −1.25 eV. It stays above half of that from −1.53 to −0.12 eV, which reaches beyond those 1.5 eV. Within 1.5 eV of the Fermi level it is lowest (0.58) at +0.20 eV."]}, "run_times": {"this_property": ["Our DFT code, r²SCAN single point with density of states (16 atoms, 175 k-points, 1,300-point k-mesh for the density of states, spin-polarised): 2.4 min on 16 vCPUs (AMD EPYC)."]}}